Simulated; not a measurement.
{"material": "amorphous SiO₂/largely crystalline HfO₂ with an oxide layer of 75% Ho and 25% Gd", "family": "dipole layers between amorphous silica and largely crystalline hafnia", "design": {"dopant": "Ho", "codopant": "Gd", "share": 25}, "added_cations_1e14_per_cm2": {"Gd": 1.81, "Ho": 5.44}, "method": "Learned potentials made this structure. NEP89 quenched the two films, and PET-MAD relaxed them, and then, with every mass set to 25 u, melted the middle of the stack at 5000 K, held it at 3200 K for 4.5 ps, cooled it to 1400 K in 9 ps and then to 100 K, and relaxed it. r²SCAN in VASP at 420 eV (PAW, Γ point, dipole correction) then relaxed it for up to 12 steps, towards 0.12 eV/Å. Atoms tagged 0 stayed where the potentials put them, and those tagged 2 moved as one body. A threshold shift is the vacuum step of a blank, which is the same stack with a layer of HfO₂, less this stack's. The learned potential is poor for open 4f shells, so it melted Y in place of Gd, and only the DFT relaxation tells the two apart. There Gd is trivalent, with its 4f electrons held in the core, so their levels are left out of the gap. The learned potential is poor for open 4f shells, so it melted Y in place of Ho, and only the DFT relaxation tells the two apart. There Ho is trivalent, with its 4f electrons held in the core, so their levels are left out of the gap. Our DFT code has no PAW file of Eu, Gd or Yb with 4f in the core, so VASP calculated these cells. The undoped ones are our DFT code's.", "check_against_measurements": "This method missed its check: for six elements, differences between mean shifts were 0.32 V off, where 0.25 was allowed and predicting no change gives 0.44. That supports a large change's direction, and not its size. The other quantities are unchecked. Measured with Gd alone, in other stacks: about −0.35 V from a cap of unknown dose, though +0.11 V without the gate's silicon overlayer (Caraveo-Frescas et al., Applied Physics Letters, 2012). No measured shift was compared for Ho.", "limits": "There is no silicon channel, gate metal or fixed charge, and the layer was put at the interface by hand. The potentials have no explicit long-range electrostatics. PET-MAD's energies favour large dipoles more than r²SCAN's do, so it probably exaggerates differences between layers. The slab's free faces can set its gap. The melt's height is fixed by an assumed volume for each oxide, which the added thickness mostly repeats.", "note": "This is one small glass. Its step scatters from glass to glass by 0.6 to 1.2 V, depending on the layer, so only the mean of many is a prediction. A state's shares are of its weight inside VASP's PAW spheres, and another division would give other shares.", "caution": "Some of these results are doubtful; see the notes after them.", "zero_of_the_shifts": "The blank only adds HfO₂ to HfO₂, which should shift nothing, yet its vacuum step lies 0.26 ± 0.05 V from that of the stack with no layer, for an unknown cause. So the zero of these shifts is unsure by about that much, and those from the blank were mostly more negative than the measured ones. This layer's mean shift is negative from the blank and positive from the stack with no layer, so the calculation doesn't show which way it moves a threshold.", "threshold_shift_of_all_cells_V": {"mean": -0.245, "standard_error": 0.076, "cells": 127, "mean_from_the_stack_with_no_layer": 0.015}, "r2SCAN": {"vacuum_step_hafnia_less_silica_eV": -0.164, "slab_gap_eV": 3.826, "highest_filled_state_shares": {"Si": 0.0, "O": 0.95, "Hf": 0.05, "Ho": 0.0, "Gd": 0.0}, "lowest_empty_state_shares": {"Si": 0.34, "O": 0.53, "Hf": 0.0, "Ho": 0.07, "Gd": 0.06}, "threshold_shift_V": -1.615, "largest_force_left_eV_per_angstrom": 0.131, "dopants": {"Gd": {"effective_coordination_number": 5.19, "oxygen_bond_angstrom": 2.265, "share_of_its_oxygens_on_Si": 0.44, "share_of_its_oxygens_on_Hf": 0.44}, "Ho": {"effective_coordination_number": 5.17, "oxygen_bond_angstrom": 2.247, "share_of_its_oxygens_on_Si": 0.35, "share_of_its_oxygens_on_Hf": 0.61}}, "Si_O_Si_bridges": 42, "oxygens_on_one_Si": 11, "O_O_bonds": 0}, "structure_from_the_learned_potentials": {"cell_angstrom": [10.5, 10.5, 29.0], "elements": "Si O O Si O O O O O O O O O O Si O O O O Si O Si O Si O O O Si O O Si O Si Si O O O O O Si O O Si Si Si Si Si O O O O O O Si Si O O O Si Si Si Si O O O O O O Si Si O O O O O Hf O O Hf Hf O O O Hf Hf O Hf O Hf O O Hf O O O O O O O O O O Hf Hf O Hf O Hf Hf Hf O O Hf O O O O O O O O Hf O O O O O O Hf O O Hf O Hf Hf O Hf O Hf Hf Hf O O O Ho O O Ho Ho O O O O O Gd O Ho O O O Ho Gd Ho O", "tags": "01100000110010110111111101010010011001101110101111100110110000110000011012222112121222122211122222122121112111112111221112112121122211112221212211111111111111111111", "positions_angstrom": [[5.218, 5.362, 7.851], [5.058, 8.214, 15.383], [8.149, 3.81, 9.183], [4.324, 3.213, 5.963], [1.137, 1.319, 5.778], [6.629, 0.207, 5.981], [0.399, 10.289, 7.932], [4.559, 6.758, 7.292], [4.436, 9.244, 13.185], [4.521, 1.338, 11.968], [2.836, 3.386, 5.321], [2.194, 7.564, 6.508], [0.936, 8.69, 9.961], [7.838, 1.337, 8.098], [1.448, 3.459, 9.192], [8.438, 6.414, 9.517], [4.456, 1.588, 6.091], [9.078, 8.915, 9.895], [7.309, 7.755, 11.597], [3.267, 3.536, 14.994], [5.082, 5.433, 9.466], [4.922, 9.346, 9.097], [4.548, 9.57, 10.634], [5.515, 4.029, 13.059], [0.028, 6.51, 5.36], [0.135, 8.139, 12.497], [10.154, 7.907, 7.513], [0.039, 9.112, 11.26], [5.563, 3.87, 5.086], [4.366, 4.037, 7.385], [4.929, 10.254, 12.026], [4.326, 9.26, 6.14], [7.028, 4.199, 5.788], [9.187, 5.034, 8.953], [0.3, 5.938, 14.338], [3.38, 8.829, 8.504], [7.637, 2.713, 5.996], [6.377, 8.423, 9.157], [6.682, 2.893, 12.736], [1.472, 2.885, 6.057], [3.232, 6.218, 11.401], [9.032, 1.628, 10.375], [7.661, 7.795, 10.058], [0.607, 7.782, 6.19], [3.808, 9.015, 14.762], [0.201, 0.11, 6.311], [10.447, 1.755, 11.159], [6.021, 5.441, 13.544], [0.143, 0.159, 11.619], [3.696, 3.027, 16.482], [6.545, 0.151, 12.157], [1.792, 2.91, 7.649], [9.182, 0.542, 6.0], [3.909, 5.02, 10.575], [7.89, 2.232, 9.44], [9.522, 5.233, 7.41], [6.483, 2.053, 10.219], [2.769, 4.171, 9.777], [10.381, 8.952, 8.746], [7.81, 1.194, 6.496], [5.103, 0.162, 6.533], [3.623, 8.076, 7.079], [0.18, 4.526, 9.464], [1.09, 2.13, 10.056], [5.194, 0.178, 8.14], [0.514, 9.245, 5.476], [6.644, 5.122, 7.083], [0.252, 3.848, 5.584], [9.777, 5.136, 5.822], [6.14, 1.73, 11.757], [2.452, 8.131, 14.586], [8.309, 4.967, 5.101], [2.05, 7.421, 18.071], [5.402, 8.522, 22.089], [5.403, 5.804, 21.904], [1.905, 7.058, 23.486], [1.904, 5.804, 21.904], [0.007, 9.804, 16.211], [8.841, 5.927, 19.798], [5.4, 1.802, 23.478], [7.114, 9.963, 20.284], [3.65, 0.509, 23.842], [1.836, 2.114, 18.122], [7.151, 9.64, 22.375], [0.152, 4.395, 22.392], [1.899, 3.278, 22.096], [3.648, 8.608, 18.627], [7.149, 2.95, 23.912], [8.899, 1.803, 23.48], [8.902, 3.281, 22.099], [10.497, 7.152, 19.581], [3.659, 3.351, 18.599], [5.436, 4.566, 18.294], [7.151, 8.204, 23.908], [1.895, 0.554, 21.891], [8.906, 5.809, 21.911], [8.899, 0.556, 21.891], [1.904, 8.525, 22.088], [8.793, 9.736, 18.124], [0.15, 2.949, 23.914], [5.4, 0.552, 21.89], [7.268, 1.91, 19.781], [3.652, 4.392, 22.385], [1.84, 0.81, 19.793], [0.217, 4.672, 20.234], [5.462, 6.063, 19.669], [3.654, 8.206, 23.907], [1.89, 6.114, 19.817], [7.103, 3.336, 18.394], [0.174, 3.394, 18.537], [7.102, 4.711, 20.289], [9.349, 1.798, 18.088], [5.403, 7.056, 23.487], [7.058, 10.328, 15.942], [3.672, 4.676, 20.222], [1.993, 4.736, 18.329], [7.149, 0.508, 23.847], [3.655, 5.761, 23.859], [5.309, 2.069, 18.253], [0.173, 1.922, 20.104], [10.232, 7.248, 16.829], [3.653, 9.641, 22.371], [5.059, 7.311, 18.048], [5.192, 9.989, 18.044], [7.153, 5.761, 23.865], [1.946, 9.985, 18.138], [8.903, 8.527, 22.097], [0.163, 9.842, 20.116], [8.912, 0.579, 19.779], [5.402, 3.277, 22.093], [0.16, 5.762, 23.868], [1.899, 1.802, 23.479], [7.31, 2.4, 16.586], [5.462, 0.658, 19.775], [8.741, 0.764, 16.471], [9.996, 1.593, 15.21], [0.154, 9.643, 22.373], [0.147, 0.508, 23.848], [8.905, 7.06, 23.493], [0.212, 8.718, 18.133], [7.152, 4.395, 22.39], [8.844, 4.472, 18.385], [3.65, 2.95, 23.908], [0.157, 8.206, 23.907], [1.571, 0.95, 16.146], [3.681, 9.884, 20.234], [4.658, 3.214, 14.198], [5.409, 1.231, 16.254], [9.905, 7.999, 14.843], [3.598, 1.9, 20.012], [2.825, 5.086, 14.775], [4.663, 4.082, 11.673], [10.396, 2.772, 12.36], [3.637, 7.207, 20.111], [1.388, 5.853, 16.436], [2.024, 2.574, 14.576], [0.009, 3.503, 14.38], [3.534, 10.469, 15.447], [7.841, 7.734, 15.123], [0.314, 3.966, 16.547], [6.384, 7.512, 13.61], [2.0, 6.586, 13.115], [6.767, 8.42, 17.153], [7.339, 7.039, 19.139]]}, "structure_after_r2SCAN": {"cell_angstrom": [10.5, 10.5, 29.0], "elements": "Si O O Si O O O O O O O O O O Si O O O O Si O Si O Si O O O Si O O Si O Si Si O O O O O Si O O Si Si Si Si Si O O O O O O Si Si O O O Si Si Si Si O O O O O O Si Si O O O O O Hf O O Hf Hf O O O Hf Hf O Hf O Hf O O Hf O O O O O O O O O O Hf Hf O Hf O Hf Hf Hf O O Hf O O O O O O O O Hf O O O O O O Hf O O Hf O Hf Hf O Hf O Hf Hf Hf O O O Ho O O Ho Ho O O O O O Gd O Ho O O O Ho Gd Ho O", "tags": "01100000110010110111111101010010011001101110101111100110110000110000011012222112121222122211122222122121112111112111221112112121122211112221212211111111111111111111", "positions_angstrom": [[5.218, 5.362, 7.851], [5.039, 8.254, 15.324], [8.188, 3.825, 9.166], [4.324, 3.213, 5.963], [1.137, 1.319, 5.778], [6.629, 0.207, 5.981], [0.399, 10.289, 7.932], [4.559, 6.758, 7.292], [4.495, 9.276, 13.131], [4.546, 1.354, 11.933], [2.836, 3.386, 5.321], [2.194, 7.564, 6.508], [0.924, 8.727, 9.971], [7.838, 1.337, 8.098], [1.466, 3.464, 9.19], [8.462, 6.437, 9.518], [4.456, 1.588, 6.091], [9.076, 8.939, 9.898], [7.279, 7.776, 11.59], [3.243, 3.573, 14.828], [5.12, 5.426, 9.455], [4.924, 9.341, 9.083], [4.556, 9.575, 10.609], [5.564, 4.043, 13.035], [0.028, 6.51, 5.36], [0.052, 8.197, 12.456], [10.154, 7.907, 7.513], [-0.032, 9.18, 11.23], [5.563, 3.87, 5.086], [4.366, 4.037, 7.385], [4.979, 10.277, 11.974], [4.326, 9.26, 6.14], [7.028, 4.199, 5.788], [9.217, 5.057, 8.962], [0.245, 6.002, 14.205], [3.38, 8.829, 8.504], [7.637, 2.713, 5.996], [6.379, 8.421, 9.127], [6.722, 2.911, 12.679], [1.472, 2.885, 6.057], [3.239, 6.248, 11.282], [8.986, 1.626, 10.374], [7.643, 7.8, 10.057], [0.607, 7.782, 6.19], [3.81, 9.068, 14.681], [0.201, 0.11, 6.311], [10.414, 1.8, 11.128], [6.097, 5.435, 13.548], [0.129, 0.217, 11.606], [3.64, 3.177, 16.346], [6.595, 0.191, 12.032], [1.792, 2.91, 7.649], [9.182, 0.542, 6.0], [3.937, 5.016, 10.549], [7.879, 2.259, 9.421], [9.522, 5.233, 7.41], [6.443, 2.137, 10.15], [2.814, 4.126, 9.767], [10.381, 8.952, 8.746], [7.81, 1.194, 6.496], [5.103, 0.162, 6.533], [3.623, 8.076, 7.079], [0.225, 4.572, 9.452], [1.055, 2.13, 10.009], [5.194, 0.178, 8.14], [0.514, 9.245, 5.476], [6.644, 5.122, 7.083], [0.252, 3.848, 5.584], [9.777, 5.136, 5.822], [6.151, 1.772, 11.69], [2.474, 8.158, 14.474], [8.309, 4.967, 5.101], [2.034, 7.549, 17.898], [5.372, 8.668, 21.859], [5.373, 5.949, 21.675], [1.875, 7.203, 23.256], [1.874, 5.95, 21.675], [-0.033, 9.862, 16.013], [8.826, 6.022, 19.582], [5.37, 1.948, 23.248], [7.082, 10.102, 20.055], [3.62, 0.655, 23.613], [1.804, 2.217, 17.925], [7.121, 9.786, 22.145], [0.122, 4.541, 22.162], [1.869, 3.423, 21.866], [3.623, 8.733, 18.455], [7.118, 3.095, 23.682], [8.868, 1.948, 23.251], [8.871, 3.426, 21.87], [10.469, 7.268, 19.381], [3.621, 3.475, 18.426], [5.389, 4.706, 18.086], [7.121, 8.35, 23.678], [1.865, 0.7, 21.661], [8.876, 5.954, 21.681], [8.868, 0.701, 21.662], [1.874, 8.67, 21.858], [8.747, 9.833, 17.912], [0.119, 3.095, 23.684], [5.37, 0.697, 21.661], [7.266, 2.032, 19.542], [3.621, 4.538, 22.155], [1.806, 0.936, 19.584], [0.177, 4.803, 20.022], [5.426, 6.181, 19.475], [3.623, 8.352, 23.677], [1.857, 6.248, 19.623], [7.044, 3.482, 18.203], [0.145, 3.491, 18.351], [7.068, 4.836, 20.065], [9.4, 1.849, 17.866], [5.372, 7.202, 23.257], [7.008, 10.438, 15.742], [3.664, 4.819, 20.016], [1.965, 4.84, 18.174], [7.118, 0.653, 23.618], [3.625, 5.906, 23.63], [5.276, 2.215, 18.088], [0.15, 2.052, 19.916], [10.228, 7.315, 16.685], [3.622, 9.786, 22.141], [5.054, 7.464, 17.919], [5.165, 10.134, 17.849], [7.122, 5.907, 23.635], [1.907, 10.094, 17.94], [8.872, 8.673, 21.867], [0.126, 9.97, 19.888], [8.882, 0.701, 19.561], [5.372, 3.422, 21.863], [0.13, 5.907, 23.638], [1.868, 1.948, 23.249], [7.282, 2.473, 16.441], [5.438, 0.794, 19.573], [8.703, 0.86, 16.276], [9.987, 1.681, 15.048], [0.123, 9.788, 22.143], [0.117, 0.653, 23.618], [8.874, 7.205, 23.263], [0.186, 8.829, 17.957], [7.121, 4.54, 22.16], [8.818, 4.539, 18.193], [3.619, 3.096, 23.678], [0.126, 8.351, 23.677], [1.516, 1.01, 15.993], [3.658, 10.025, 20.022], [4.675, 3.194, 14.118], [5.382, 1.312, 16.131], [9.829, 8.036, 14.751], [3.55, 2.029, 19.818], [2.81, 5.112, 14.522], [4.7, 4.117, 11.659], [10.365, 2.892, 12.255], [3.594, 7.341, 19.925], [1.432, 5.953, 16.264], [2.007, 2.602, 14.42], [0.008, 3.592, 14.269], [3.501, 10.528, 15.324], [7.79, 7.783, 15.08], [0.322, 4.057, 16.38], [6.352, 7.504, 13.616], [1.936, 6.666, 12.964], [6.761, 8.555, 17.053], [7.346, 7.139, 18.908]]}, "notes_on_the_results": {"known_limit": "Where our DFT code holds a lanthanide's 4f shell in the core, it uses pslibrary's PAW files with an added f projector. That projector was set by agreement with VASP, so a repeat in VASP isn't wholly independent. "}, "run_times": ["melt and quench of 2 cells with the learned potential PET-MAD, 64 runs (164 atoms): 2,476 to 5,236 s each on 4 vCPUs (AMD EPYC, Intel Xeon).", "r²SCAN relaxation in VASP, 128 runs (164 atoms): 1,748 to 6,874 s each on 16 vCPUs (AMD EPYC, Intel Xeon).", "HSE06 single point in VASP, 4 runs (164 atoms): 1,313 to 2,103 s each on 16 vCPUs (AMD EPYC, Intel Xeon)."]}